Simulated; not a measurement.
{"formula": "SbSe2", "space_group": "Cm", "property": "Mössbauer parameters", "of": {"nucleus": "121Sb"}, "method": {"name": "r²SCAN+rVV10", "program": "dft", "known_error": "In our tests its isomer shifts missed 16 measured ones by 0.5 mm/s on average, and its quadrupole couplings missed 83 measured ones of various elements, three of them Sb's, by 10% in the median."}, "notes": ["The parameters are for atoms at rest. Velocities are for the γ ray of 37.13 keV. The coupling is eQVzz, for the ground level's tabulated quadrupole moment Q of −543 mb (Stone, IAEA, INDC(NDS)-0833, 2021). A site's number counts its element's sites in the structure's order.", "The isomer shift is against InSb, from the density at the nucleus by a straight line that is fitted to the measured shifts of 16 sites. In our tests that line put InSb itself at +0.47 mm/s, and not at zero. How well it ranks similar crystals hasn't been tested.", "Spin–orbit coupling is left out, which can move the gradients at and beside Sb. In our tests it moved some heavy elements' by next to nothing, and Bi's in Bi₂Se₃ by over half.", "The remaining notes are on the crystal's structure and ground state.", "Without spin–orbit coupling, a narrow gap in r²SCAN+rVV10 of a compound of Sb, Te, Hg or Tl can be too wide as well as too narrow."], "structure": {"cell": {"a": 10.598, "b": 4.176, "c": 7.743, "beta": 102.33}, "sites": [["Sb", "2a", 0, 0, 0], ["Sb", "2a", 0.2221, 0, 0.6346], ["Se", "2a", 0.2415, 0, 0.9942], ["Se", "2a", 0.474, 0, 0.729], ["Se", "2a", 0.5344, 0, 0.2668], ["Se", "2a", 0.7574, 0, 0.3988]], "relaxed_in": "r²SCAN+rVV10", "starting_structure": "a calculated one from the Alexandria database"}, "values": {"sites": {"Sb1": {"isomer_shift_mm_per_s": -6.55, "quadrupole_coupling_mm_per_s": 8.43, "Vzz_1e21_V_per_m2": -19.2, "asymmetry": 0.06, "Vzz_axis": "along a (towards a neighbouring Se)"}, "Sb2": {"isomer_shift_mm_per_s": -6.07, "quadrupole_coupling_mm_per_s": 6.68, "Vzz_1e21_V_per_m2": -15.2, "asymmetry": 0.37, "Vzz_axis": "towards a neighbouring Se"}}, "mean_isomer_shift_mm_per_s": -6.31}, "ground_state": {"method": "r²SCAN+rVV10", "program": "dft", "energy_above_hull_meV_per_atom": 87, "magnetic_order": "none"}, "notes_on_the_results": {"notes": ["By Löwdin's projections, Sb1's valence shell holds 1.90 s and 2.47 p electrons, of which the p orbital along the axis of Vzz holds 0.88 electrons, and the two across it 0.80 each on average; Sb2's valence shell holds 1.91 s and 2.51 p electrons, of which the p orbital along the axis of Vzz holds 0.90 electrons, and the two across it 0.81 each on average. These counts move charge from anions to cations, so they compare only between sites with like neighbours, and to about 0.03 electron. In our tests an imbalance of under 0.2 electron followed the gradient poorly. In a few test crystals an s electron was worth about −19 mm/s of shift, and a p electron +1.", "The remaining notes are on the crystal's structure and ground state.", "The crystal lies 87 meV per atom above another structure of this formula, one built by analogy with a form of BiSe₂, in space group C2/m, whose strongest bonds, judged by their lengths, form layers."]}, "run_times": {"this_property": ["r²SCAN+rVV10 single point with electric field gradients (6 atoms, 240 k-points): 24 s on 4 vCPUs (AMD EPYC).", "r²SCAN+rVV10 single point (6 atoms, 240 k-points): 32 s on 4 vCPUs (AMD EPYC).", "Together these used 3.7 vCPU-minutes."]}}